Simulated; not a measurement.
{"formula": "Mg2InSb2", "space_group": "P-3m1", "property": "Mössbauer parameters", "of": {"nucleus": "121Sb"}, "method": {"name": "r²SCAN+rVV10", "program": "dft", "known_error": "In our tests its isomer shifts missed 16 measured ones by 0.5 mm/s on average, and its quadrupole couplings missed 83 measured ones of various elements, three of them Sb's, by 10% in the median."}, "notes": ["The parameters are for atoms at rest. Velocities are for the γ ray of 37.13 keV. The coupling is eQVzz, for the ground level's tabulated quadrupole moment Q of −543 mb (Stone, IAEA, INDC(NDS)-0833, 2021).", "The isomer shift is against InSb, from the density at the nucleus by a straight line that is fitted to the measured shifts of 16 sites. In our tests that line put InSb itself at +0.47 mm/s, and not at zero. How well it ranks similar crystals hasn't been tested.", "Spin–orbit coupling is left out, which can move the gradients at and beside In and Sb. In our tests it moved some heavy elements' by next to nothing, and Bi's in Bi₂Se₃ by over half."], "values": {"sites": {"Sb": {"isomer_shift_mm_per_s": 0.54, "quadrupole_coupling_mm_per_s": -1.73, "Vzz_1e21_V_per_m2": 3.95, "asymmetry": 0, "Vzz_axis": "along c (towards a neighbouring Mg)"}}}, "structure": {"cell": {"a": 4.615, "c": 7.484}, "sites": [["Mg", "2d", "1/3", "2/3", 0.3716], ["In", "1a", 0, 0, 0], ["Sb", "2d", "1/3", "2/3", 0.7623]], "relaxed_in": "r²SCAN+rVV10", "starting_structure": "a calculated one from the Alexandria database"}, "ground_state": {"method": "r²SCAN+rVV10", "program": "dft", "energy_above_hull_meV_per_atom": 94, "magnetic_order": "none"}, "notes_on_the_results": {"notes": ["By Löwdin's projections, Sb's valence shell holds 1.69 s and 4.36 p electrons, of which the p orbital along the axis of Vzz holds 1.43 electrons, and the two across it 1.46 each on average. These counts move charge from anions to cations, so they compare only between sites with like neighbours, and to about 0.03 electron. In our tests an imbalance of under 0.2 electron followed the gradient poorly. In a few test crystals an s electron was worth about −19 mm/s of shift, and a p electron +1."]}, "run_times": {"this_property": ["r²SCAN+rVV10 single point with electric field gradients, 2 runs (5 atoms): 6 s (1,728 k-points) and 13 s (3,564 k-points) on 16 vCPUs.", "r²SCAN+rVV10 single point (5 atoms, 847 k-points): 29 s on 4 vCPUs (Intel Xeon).", "Together these used 7.0 vCPU-minutes."]}}